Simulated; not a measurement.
{"material": "amorphous SiO₂/largely crystalline HfO₂ with an oxide layer of 75% Rb and 25% Ta", "family": "dipole layers between amorphous silica and largely crystalline hafnia", "design": {"dopant": "Ta", "codopant": "Rb", "share": 75}, "added_cations_1e14_per_cm2": {"Rb": 5.44, "Ta": 1.81}, "method": "Learned potentials made this structure. NEP89 quenched the two films, and PET-MAD relaxed them, and then, with every mass set to 25 u, melted the middle of the stack at 5000 K, held it at 3200 K for 4.5 ps, cooled it to 1400 K in 9 ps and then to 100 K, and relaxed it. r²SCAN at 500 eV (PAW, Γ point, dipole correction) then relaxed it for up to 12 steps, towards 0.12 eV/Å. Atoms tagged 0 stayed where the potentials put them, and those tagged 2 moved as one body. The undoped stacks' and crystalline oxides' values were calculated beforehand in the DFT code, with the same PAW files. A threshold shift is the vacuum step of a blank, which is the same stack with a layer of HfO₂, less this stack's.", "check_against_measurements": "This method missed its check: for six elements, differences between mean shifts were 0.32 V off, where 0.25 was allowed and predicting no change gives 0.44. That supports a large change's direction, and not its size. The other quantities are unchecked. No measured shift was compared for Rb.", "limits": "There is no silicon channel, gate metal or fixed charge, and the layer was put at the interface by hand. The potentials have no explicit long-range electrostatics. PET-MAD's energies favour large dipoles more than r²SCAN's do, so it probably exaggerates differences between layers. The slab's free faces can set its gap. The melt's height is fixed by an assumed volume for each oxide, which the added thickness mostly repeats.", "note": "This is one small glass. Its step scatters from glass to glass by 0.6 to 1.2 V, depending on the layer, so only the mean of many is a prediction. A state's shares are as the DFT code divides it among the atoms, and another division would give other shares.", "zero_of_the_shifts": "The blank only adds HfO₂ to HfO₂, which should shift nothing, yet its vacuum step lies 0.26 ± 0.05 V from that of the stack with no layer, for an unknown cause. So the zero of these shifts is unsure by about that much, and those from the blank were mostly more negative than the measured ones.", "threshold_shift_of_all_cells_V": {"mean": -1.514, "standard_error": 0.102, "cells": 122, "mean_from_the_stack_with_no_layer": -1.242}, "r2SCAN": {"vacuum_step_hafnia_less_silica_eV": -0.41, "slab_gap_eV": 3.654, "highest_filled_state_shares": {"O": 0.92, "Si": 0.0, "Hf": 0.05, "Ta": 0.0, "Rb": 0.03}, "lowest_empty_state_shares": {"O": 0.38, "Si": 0.02, "Hf": 0.12, "Ta": 0.47, "Rb": 0.02}, "threshold_shift_V": -1.419, "largest_force_left_eV_per_angstrom": 0.12, "dopants": {"Rb": {"effective_coordination_number": 4.7, "oxygen_bond_angstrom": 2.862, "share_of_its_oxygens_on_Si": 0.5, "share_of_its_oxygens_on_Hf": 0.45}, "Ta": {"effective_coordination_number": 5.02, "oxygen_bond_angstrom": 1.939, "share_of_its_oxygens_on_Si": 0.18, "share_of_its_oxygens_on_Hf": 0.73}}, "Si_O_Si_bridges": 46, "oxygens_on_one_Si": 4, "O_O_bonds": 0}, "structure_from_the_learned_potentials": {"cell_angstrom": [10.5, 10.5, 29.0], "elements": "O O Si O O Si O O O O Si Si O Si O O Si Si Si O Si O O O Si Si O O O O Si Si O O O O Si O O O O O Si O Si Si O Si O O O O Si O O O O O O O O Si O Si Si Si O O Si O O O O O Hf O O O O O O Hf Hf Hf Hf O Hf Hf O O O O O O O Hf O Hf O O O O O O Hf O Hf Hf O O Hf O Hf O O O O O Hf Hf Hf O O Hf O O O Hf O O O Hf Hf O O Hf O O O O Hf Hf O O Ta Rb Rb O O Rb Rb O Rb O O O O O Rb Ta", "tags": "1001110011011110011100101001010001101000000101000011000101100111111101012112212121111221111122222121122112221122212211111111222211122122121122221111111111111111", "positions_angstrom": [[8.731, 4.187, 11.929], [4.109, 6.675, 7.163], [1.584, 4.051, 7.686], [9.278, 9.464, 11.882], [7.16, 5.911, 10.806], [1.775, 4.185, 10.825], [2.352, 7.379, 5.41], [8.678, 5.124, 7.303], [3.686, 2.089, 9.683], [8.874, 3.506, 9.413], [1.629, 8.667, 6.13], [8.275, 5.812, 12.009], [4.688, 9.654, 12.718], [1.859, 8.762, 9.333], [6.976, 0.187, 11.883], [1.655, 8.47, 7.757], [7.398, 9.168, 8.219], [2.156, 7.753, 13.782], [8.327, 0.002, 11.041], [3.073, 3.582, 11.618], [3.836, 0.393, 5.988], [2.869, 3.189, 7.218], [3.271, 7.215, 12.721], [0.127, 3.354, 7.522], [3.147, 6.7, 11.191], [7.943, 5.652, 5.939], [7.91, 9.407, 5.119], [0.51, 8.55, 10.199], [6.96, 10.434, 7.299], [2.941, 7.766, 10.009], [5.672, 6.67, 7.583], [6.789, 10.482, 5.678], [5.194, 10.15, 5.438], [2.419, 10.27, 9.494], [1.697, 6.653, 14.909], [5.534, 3.272, 6.344], [10.3, 8.213, 11.615], [0.074, 8.82, 5.642], [6.182, 8.06, 8.279], [6.534, 6.389, 6.252], [7.602, 4.289, 5.067], [2.514, 9.981, 5.736], [3.943, 3.288, 5.989], [5.016, 10.433, 10.079], [9.007, 8.393, 5.845], [5.332, 0.136, 11.719], [3.984, 0.674, 7.594], [2.973, 6.073, 6.157], [8.116, 2.613, 6.97], [3.692, 1.853, 5.234], [0.47, 3.306, 11.208], [1.867, 4.294, 9.247], [9.042, 3.619, 7.818], [3.614, 4.779, 5.335], [7.008, 1.477, 5.034], [4.539, 5.998, 10.826], [8.846, 6.849, 5.292], [1.819, 5.733, 11.318], [9.559, 6.774, 11.535], [8.65, 8.45, 7.444], [5.913, 5.393, 8.551], [3.806, 0.558, 9.185], [9.042, 1.496, 11.043], [9.36, 3.096, 10.898], [4.343, 2.778, 10.979], [5.835, 5.272, 10.176], [0.853, 8.245, 12.896], [5.603, 3.719, 10.58], [7.038, 2.917, 5.804], [7.966, 9.793, 9.614], [1.665, 5.462, 6.908], [4.876, 1.713, 12.05], [0.459, 5.95, 23.96], [9.632, 5.609, 16.569], [2.605, 4.141, 19.791], [8.099, 7.691, 21.951], [5.379, 0.696, 22.146], [7.804, 3.805, 14.979], [8.144, 2.439, 23.905], [1.645, 6.767, 17.939], [0.454, 2.45, 23.965], [5.254, 9.49, 18.779], [2.573, 7.613, 19.843], [10.454, 5.821, 18.639], [5.244, 5.924, 18.256], [0.452, 9.452, 23.966], [6.851, 4.19, 23.532], [7.878, 7.725, 19.805], [1.436, 9.323, 19.869], [3.97, 9.423, 20.363], [3.579, 8.395, 18.078], [4.026, 6.138, 20.022], [8.099, 4.188, 21.947], [8.143, 9.436, 23.911], [5.378, 4.195, 22.142], [1.601, 7.701, 23.537], [0.129, 0.698, 22.149], [2.57, 0.742, 19.852], [2.849, 7.707, 21.95], [3.948, 2.397, 20.278], [9.225, 2.288, 20.309], [8.099, 0.687, 21.953], [5.378, 7.699, 22.144], [4.129, 4.147, 18.384], [5.154, 2.284, 18.244], [0.127, 7.7, 22.15], [4.263, 2.446, 22.432], [6.85, 7.691, 23.536], [3.914, 0.644, 18.34], [6.457, 0.505, 18.216], [1.599, 0.7, 23.54], [8.148, 5.935, 23.906], [9.514, 2.445, 22.434], [6.724, 2.554, 19.653], [5.702, 2.444, 23.96], [2.895, 9.452, 23.91], [1.451, 2.457, 20.148], [1.196, 0.823, 18.267], [7.68, 4.272, 19.952], [0.013, 9.557, 18.467], [10.45, 2.402, 18.633], [9.634, 2.704, 16.686], [5.194, 2.302, 16.363], [7.85, 0.67, 19.799], [2.85, 4.198, 21.946], [2.9, 5.95, 23.901], [2.897, 2.454, 23.908], [9.516, 5.944, 22.434], [6.304, 7.794, 18.216], [9.223, 9.46, 20.279], [4.183, 6.483, 16.541], [9.512, 9.447, 22.437], [6.848, 0.69, 23.537], [6.713, 9.419, 20.197], [5.706, 5.944, 23.956], [4.267, 5.947, 22.428], [6.652, 5.963, 19.927], [0.128, 4.195, 22.148], [9.147, 4.176, 18.651], [9.41, 7.729, 18.369], [1.604, 4.198, 23.535], [4.262, 9.448, 22.435], [5.701, 9.444, 23.963], [2.85, 0.704, 21.953], [8.438, 4.178, 16.612], [7.362, 1.064, 15.314], [2.748, 0.841, 15.769], [7.804, 6.278, 13.424], [1.076, 8.966, 16.809], [9.384, 7.867, 15.184], [0.226, 4.335, 14.145], [2.908, 8.747, 14.838], [5.164, 4.267, 14.535], [6.767, 4.626, 17.667], [9.192, 6.023, 20.319], [1.155, 4.104, 18.306], [9.171, 0.579, 18.266], [1.414, 5.926, 20.194], [5.668, 7.79, 14.181], [2.565, 7.657, 16.536]]}, "structure_after_r2SCAN": {"cell_angstrom": [10.5, 10.5, 29.0], "elements": "O O Si O O Si O O O O Si Si O Si O O Si Si Si O Si O O O Si Si O O O O Si Si O O O O Si O O O O O Si O Si Si O Si O O O O Si O O O O O O O O Si O Si Si Si O O Si O O O O O Hf O O O O O O Hf Hf Hf Hf O Hf Hf O O O O O O O Hf O Hf O O O O O O Hf O Hf Hf O O Hf O Hf O O O O O Hf Hf Hf O O Hf O O O Hf O O O Hf Hf O O Hf O O O O Hf Hf O O Ta Rb Rb O O Rb Rb O Rb O O O O O Rb Ta", "tags": "1001110011011110011100101001010001101000000101000011000101100111111101012112212121111221111122222121122112221122212211111111222211122122121122221111111111111111", "positions_angstrom": [[8.6, 4.236, 11.898], [4.109, 6.675, 7.163], [1.584, 4.051, 7.686], [9.119, 9.525, 11.874], [6.958, 5.95, 10.819], [1.651, 4.199, 10.82], [2.352, 7.379, 5.41], [8.678, 5.124, 7.303], [3.587, 2.103, 9.668], [8.815, 3.532, 9.396], [1.629, 8.667, 6.13], [8.088, 5.84, 11.988], [4.686, 9.617, 12.817], [1.684, 8.843, 9.323], [6.805, 0.265, 11.793], [1.655, 8.47, 7.757], [7.398, 9.168, 8.219], [1.846, 7.637, 13.664], [8.189, 0.066, 11.029], [2.934, 3.594, 11.635], [3.836, 0.393, 5.988], [2.869, 3.189, 7.218], [3.084, 7.137, 12.718], [0.127, 3.354, 7.522], [2.972, 6.724, 11.155], [7.943, 5.652, 5.939], [7.91, 9.407, 5.119], [0.262, 8.623, 10.063], [6.96, 10.434, 7.299], [2.737, 7.912, 10.114], [5.672, 6.67, 7.583], [6.789, 10.482, 5.678], [5.194, 10.15, 5.438], [2.214, 10.371, 9.414], [1.168, 6.485, 14.604], [5.534, 3.272, 6.344], [10.094, 8.266, 11.507], [0.074, 8.82, 5.642], [6.182, 8.06, 8.279], [6.534, 6.389, 6.252], [7.602, 4.289, 5.067], [2.514, 9.981, 5.736], [3.943, 3.288, 5.989], [4.78, 10.365, 10.119], [9.007, 8.393, 5.845], [5.168, 0.105, 11.729], [3.984, 0.674, 7.594], [2.973, 6.073, 6.157], [8.116, 2.613, 6.97], [3.692, 1.853, 5.234], [0.351, 3.324, 11.205], [1.84, 4.268, 9.247], [9.042, 3.619, 7.818], [3.614, 4.779, 5.335], [7.008, 1.477, 5.034], [4.328, 6.028, 10.665], [8.846, 6.849, 5.292], [1.639, 5.762, 11.237], [9.327, 6.846, 11.472], [8.65, 8.45, 7.444], [5.913, 5.393, 8.551], [3.663, 0.572, 9.172], [8.908, 1.549, 11.048], [9.244, 3.138, 10.896], [4.197, 2.776, 10.99], [5.676, 5.279, 10.16], [0.722, 8.304, 12.692], [5.442, 3.737, 10.606], [7.038, 2.917, 5.804], [7.906, 9.825, 9.604], [1.665, 5.462, 6.908], [4.66, 1.668, 12.053], [-0.421, 5.602, 23.747], [8.799, 5.311, 16.34], [1.735, 3.792, 19.579], [7.22, 7.343, 21.738], [4.499, 0.348, 21.933], [6.853, 3.619, 14.752], [7.264, 2.091, 23.692], [0.836, 6.377, 17.69], [-0.426, 2.102, 23.752], [4.433, 9.143, 18.609], [1.721, 7.248, 19.661], [9.61, 5.485, 18.405], [4.42, 5.558, 18.109], [-0.428, 9.104, 23.753], [5.972, 3.842, 23.32], [7.04, 7.38, 19.59], [0.594, 8.968, 19.654], [3.114, 9.091, 20.164], [2.795, 8.004, 17.95], [3.165, 5.784, 19.86], [7.22, 3.84, 21.734], [7.264, 9.088, 23.698], [4.499, 3.847, 21.93], [0.722, 7.353, 23.324], [-0.751, 0.35, 21.936], [1.707, 0.387, 19.642], [1.969, 7.359, 21.737], [3.069, 2.036, 20.05], [8.354, 1.973, 20.086], [7.219, 0.339, 21.74], [4.499, 7.35, 21.932], [3.296, 3.81, 18.22], [4.279, 1.912, 18.065], [-0.753, 7.352, 21.937], [3.384, 2.098, 22.219], [5.97, 7.343, 23.323], [3.054, 0.263, 18.135], [5.607, 0.171, 18.015], [0.72, 0.352, 23.327], [7.269, 5.587, 23.693], [8.635, 2.097, 22.221], [5.862, 2.218, 19.451], [4.823, 2.096, 23.747], [2.015, 9.104, 23.697], [0.57, 2.119, 19.922], [0.344, 0.488, 18.054], [6.856, 3.919, 19.731], [-0.821, 9.229, 18.275], [9.586, 2.07, 18.401], [8.77, 2.393, 16.41], [4.238, 1.984, 16.184], [7.001, 0.34, 19.587], [1.97, 3.85, 21.734], [2.02, 5.602, 23.688], [2.017, 2.105, 23.696], [8.637, 5.596, 22.221], [5.5, 7.454, 18.034], [8.379, 9.125, 20.053], [3.423, 6.113, 16.386], [8.633, 9.099, 22.224], [5.968, 0.342, 23.324], [5.876, 9.083, 20.009], [4.826, 5.596, 23.744], [3.387, 5.599, 22.215], [5.81, 5.609, 19.747], [-0.751, 3.847, 21.936], [8.313, 3.84, 18.404], [8.601, 7.398, 18.152], [0.724, 3.85, 23.322], [3.382, 9.1, 22.222], [4.822, 9.095, 23.75], [1.97, 0.356, 21.74], [7.59, 3.882, 16.362], [6.33, 0.832, 14.915], [1.827, 0.572, 15.607], [7.592, 6.244, 13.402], [0.357, 8.643, 16.642], [8.83, 7.769, 15.065], [-0.222, 4.101, 14.317], [2.483, 8.537, 14.851], [4.175, 4.034, 14.512], [5.941, 4.304, 17.464], [8.338, 5.672, 20.089], [0.321, 3.755, 18.051], [8.329, 0.254, 18.059], [0.541, 5.576, 19.969], [5.306, 7.543, 14.348], [1.833, 7.33, 16.4]]}, "run_times": ["melt and quench of 2 cells with the learned potential PET-MAD, 64 runs (160 atoms): 2,483 to 6,581 s each on 4 vCPUs (AMD EPYC, Intel Xeon).", "r²SCAN relaxation, 122 runs (160 atoms): 119 to 1,539 s each on 16 vCPUs (AMD EPYC, Intel Xeon).", "HSE06 single point, 3 runs (160 atoms): 380 to 467 s each on 16 vCPUs (AMD EPYC)."]}